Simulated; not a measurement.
{"material": "amorphous Nb₂Zr₂O₉ on monolayer WSe₂", "family": "amorphous insulators on monolayer channels", "design": {"channel": "WSe2", "host": "Zr", "guest": "Nb", "share": 0.5, "nitrogen": 0}, "what": "one periodic stack of amorphous Nb₂Zr₂O₉ and monolayer WSe₂, with two interfaces", "formula": "Nb18W12Zr18H8O85Se24", "method": "A stack is periodic, with one perfect trigonal prismatic sheet of 12 formula units between the two faces of a film of the insulator. The film was melted and quenched alone by the learned potential PET-MAD, with every mass set to 25 u, and four hydrogens on each face, which extra anions balance (two H₂O in an oxide). Restraints kept it within 21 Å, the anions apart, and each hydrogen on an anion near its face. That potential, with D3's dispersion, laid the sheet on the film and set the stack's height. Then r²SCAN+rVV10 relaxed its atoms for up to about eight steps at Γ, and r²SCAN at one other k-point lined up the sheet and the film's middle by the potentials at their atoms. The insulator's edges are medians over 6 cells of the glass alone, which PET-MAD quenched and r²SCAN relaxed. They are from PBE0 with 1/ε∞ of exact exchange, in one snapshot of PET-MAD's zero-point and 300 K vibrations. The sheet is cut from the 2H crystal, as r²SCAN+rVV10 relaxes that. Its edges are the free sheet's in HSE06, each moved as spin–orbit coupling moves r²SCAN's. The code is our DFT code, but for the crystal, the spin–orbit shifts and the glass's ε∞, which are VASP's.", "check_against_measurements": {"summary": "This method failed its check, against 20 barriers for holes by photoemission on MoS₂ and WS₂ of one or more layers. A change of insulator was 1.31 eV off (root mean square), where 0.5 was allowed and predicting no change gives 1.28. The values were 1.0 eV off, and the worst, one each of TiO₂ and ZnO, 2.5 eV. Three changes of channel on silica were 0.95 eV off, against 0.57. Six conduction edges by internal photoemission were from 0.4 eV too low to 1.4 eV too high. These figures are from before hydrogen was tethered to the anions in the melt. The channel's gap, which the barrier for electrons subtracts, is unchecked, as are the density, the permittivity and the bonds.", "properties": {}}, "caveats": ["The barriers rest on the dipoles of the film's faces, which the potential and the assumed amount of hydrogen set, and the standard errors leave that out. The potential feels no long-range field, and nothing keeps a film unpolarised. So a stack's barriers are for the film's middle, between faces whose own can differ by 2 eV. An insulator that is grown on a sheet may meet it quite differently, and its screening of the sheet's gap isn't included.", "A stack has a gap if r²SCAN gives it over 0.3 eV at its one k-point. The others are averaged in, and the mean is unsound if they are the majority.", "By our own rule, a cell is partly crystallised if its cations' strongest Bragg peak is over half a perfect crystal's. Glassy ones have 0.15 to 0.4 of it, and some lie between.", "The hybrid's gaps of these glasses can miss those of real films by about 2 eV either way. Silica's is 9.9 eV against a measured 8.9 (Afanas'ev and Stesmans, 2000).", "The quick quench leaves defects in some films, such as molecules of water, or silicon with under four anions."], "this_stack": {"electron_barrier_ev": -0.453, "hole_barrier_ev": 4.034, "r2scan_gap_at_one_k_point_ev": 1.017}, "mean_of_all_stacks": {"electron_barrier_ev": 0.132, "hole_barrier_ev": 3.449, "percent_with_a_gap": 100.0}, "partly_crystallised": false, "strongest_bragg_peak_of_the_cations": 0.321, "closest_pair_across_without_hydrogen": {"atoms": "Se–O", "angstrom": 2.94}, "hydrogens_on_no_anion": 0, "oxygens_with_two_or_more_hydrogens": 2, "quench_ps": 14.1, "structure_from_learned_potential": {"lattice_angstrom": [[11.424, 0.0, 0.0], [-5.712, 9.894, 0.0], [0.0, 0.0, 24.482]], "sites_fractional": [["W", 0.1818, 0.6562, 0.073], ["Se", 0.8491, 0.3242, 0.004], ["Se", 0.8498, 0.3237, 0.1403], ["W", 0.3497, 0.9905, 0.0721], ["Se", 0.0162, 0.6568, 0.0046], ["Se", 0.0157, 0.6576, 0.1407], ["W", 0.1831, 0.1577, 0.0712], ["Se", 0.849, 0.8231, 0.0049], ["Se", 0.8512, 0.8262, 0.1406], ["W", 0.3501, 0.4914, 0.0725], ["Se", 0.0156, 0.1573, 0.0036], ["Se", 0.0168, 0.1581, 0.139], ["W", 0.5164, 0.8233, 0.0733], ["Se", 0.1836, 0.4915, 0.0044], ["Se", 0.1819, 0.4892, 0.1405], ["W", 0.5176, 0.3242, 0.0717], ["Se", 0.183, 0.9899, 0.0037], ["Se", 0.1833, 0.9921, 0.1395], ["W", 0.6837, 0.657, 0.0739], ["Se", 0.3506, 0.3254, 0.0038], ["Se", 0.3508, 0.3244, 0.1384], ["W", 0.8493, 0.9912, 0.0721], ["Se", 0.5187, 0.6569, 0.0065], ["Se", 0.5157, 0.6567, 0.1415], ["W", 0.6828, 0.1577, 0.0721], ["Se", 0.3493, 0.8218, 0.0056], ["Se", 0.3488, 0.8242, 0.1408], ["W", 0.8496, 0.4903, 0.0727], ["Se", 0.5162, 0.1567, 0.0039], ["Se", 0.5159, 0.1574, 0.14], ["W", 0.0165, 0.8239, 0.0724], ["Se", 0.6844, 0.4922, 0.0047], ["Se", 0.6828, 0.4891, 0.1411], ["W", 0.0156, 0.3242, 0.0719], ["Se", 0.6814, 0.9893, 0.0045], ["Se", 0.6837, 0.9919, 0.1404], ["Zr", 0.311, 0.0103, 0.833], ["Nb", 0.9157, 0.6559, 0.5427], ["O", 0.2649, 0.0352, 0.6628], ["O", 0.4182, 0.6684, 0.3698], ["Zr", 0.1211, 0.224, 0.3008], ["O", 0.7726, 0.4742, 0.5517], ["Zr", 0.7429, 0.4107, 0.6339], ["O", 0.2478, 0.1209, 0.5357], ["O", 0.8097, 0.4944, 0.708], ["O", 0.7352, 0.8613, 0.3823], ["O", 0.7293, 0.248, 0.7616], ["O", 0.0451, 0.7302, 0.6903], ["O", 0.9892, 0.946, 0.4102], ["O", 0.5195, 0.3632, 0.3066], ["O", 0.6347, 0.6487, 0.5544], ["O", 0.6697, 0.84, 0.6204], ["O", 0.4789, 0.7188, 0.9015], ["O", 0.1523, 0.4662, 0.4402], ["O", 0.7566, 0.627, 0.3446], ["Nb", 0.3563, 0.9516, 0.4153], ["O", 0.1025, 0.8081, 0.5765], ["O", 0.646, 0.6521, 0.4475], ["Nb", 0.3834, 0.8782, 0.7384], ["O", 0.8466, 0.5899, 0.4622], ["O", 0.5059, 0.2228, 0.5967], ["O", 0.3434, 0.7338, 0.5543], ["O", 0.2857, 0.7615, 0.675], ["Nb", 0.0896, 0.594, 0.668], ["Nb", 0.0153, 0.141, 0.6753], ["O", 0.6465, 0.1969, 0.5012], ["Nb", 0.4817, 0.8425, 0.8601], ["O", 0.8775, 0.8169, 0.8096], ["O", 0.7231, 0.2267, 0.6442], ["O", 0.967, 0.0548, 0.5109], ["O", 0.4333, 0.7816, 0.7834], ["O", 0.4153, 0.6135, 0.4723], ["O", 0.0529, 0.6283, 0.5073], ["O", 0.2644, 0.9099, 0.3507], ["Nb", 0.5111, 0.5249, 0.5037], ["O", 0.658, 0.9817, 0.8558], ["Nb", 0.307, 0.5024, 0.4022], ["O", 0.6626, 0.8731, 0.5023], ["O", 0.5317, 0.9416, 0.4339], ["Nb", 0.1113, 0.0499, 0.4773], ["O", 0.5094, 0.0723, 0.347], ["Nb", 0.2034, 0.3912, 0.5976], ["O", 0.5945, 0.4625, 0.6384], ["O", 0.8399, 0.4329, 0.3826], ["Nb", 0.8405, 0.0571, 0.3685], ["O", 0.1603, 0.2099, 0.4445], ["O", 0.9902, 0.9135, 0.7189], ["O", 0.2286, 0.1259, 0.3402], ["O", 0.9553, 0.5342, 0.6148], ["O", 0.5427, 0.9632, 0.5825], ["O", 0.7976, 0.4071, 0.2792], ["O", 0.4646, 0.6137, 0.6524], ["Zr", 0.2331, 0.799, 0.5196], ["O", 0.8543, 0.7354, 0.6082], ["O", 0.8276, 0.0606, 0.6885], ["Zr", 0.092, 0.9216, 0.3414], ["O", 0.2143, 0.5503, 0.6262], ["O", 0.3671, 0.4404, 0.5574], ["O", 0.4529, 0.2038, 0.8426], ["Zr", 0.3996, 0.2822, 0.3732], ["O", 0.9024, 0.8044, 0.5057], ["O", 0.4161, 0.9853, 0.5069], ["Zr", 0.5622, 0.7751, 0.4273], ["Zr", 0.389, 0.2304, 0.6537], ["O", 0.7108, 0.4268, 0.8134], ["O", 0.7833, 0.076, 0.5665], ["O", 0.2266, 0.6067, 0.8626], ["Zr", 0.9983, 0.2617, 0.4657], ["Nb", 0.6405, 0.6475, 0.6426], ["Zr", 0.9291, 0.3592, 0.3182], ["O", 0.9878, 0.0081, 0.6172], ["O", 0.5356, 0.9374, 0.6819], ["O", 0.4092, 0.4194, 0.4298], ["Nb", 0.6174, 0.017, 0.5099], ["O", 0.4905, 0.285, 0.7236], ["Zr", 0.8395, 0.7429, 0.4163], ["Zr", 0.4367, 0.7648, 0.6234], ["O", 0.7147, 0.6829, 0.7109], ["O", 0.3709, 0.9165, 0.8838], ["O", 0.2569, 0.7588, 0.4379], ["Zr", 0.8163, 0.8911, 0.5578], ["O", 0.4722, 0.0504, 0.7735], ["O", 0.9564, 0.6151, 0.7979], ["O", 0.9983, 0.2472, 0.3754], ["O", 0.0387, 0.8568, 0.267], ["O", 0.9116, 0.3782, 0.4682], ["O", 0.7584, 0.1322, 0.3292], ["O", 0.9551, 0.3658, 0.8309], ["O", 0.9595, 0.0353, 0.317], ["Zr", 0.8884, 0.7094, 0.7468], ["O", 0.2061, 0.201, 0.2348], ["O", 0.9084, 0.0746, 0.834], ["Zr", 0.4387, 0.1765, 0.5192], ["O", 0.2312, 0.8618, 0.773], ["Nb", 0.6986, 0.0562, 0.6378], ["O", 0.2801, 0.3797, 0.3433], ["O", 0.0264, 0.3103, 0.2655], ["Zr", 0.0746, 0.8968, 0.646], ["O", 0.5505, 0.3781, 0.4994], ["O", 0.0329, 0.296, 0.6465], ["Nb", 0.5789, 0.2641, 0.7841], ["Nb", 0.995, 0.0034, 0.7997], ["Nb", 0.7021, 0.4491, 0.3311], ["O", 0.2332, 0.265, 0.6429], ["O", 0.0357, 0.4798, 0.7255], ["O", 0.6049, 0.3518, 0.3983], ["O", 0.083, 0.1631, 0.7451], ["O", 0.0916, 0.3297, 0.5402], ["O", 0.1881, 0.9257, 0.4617], ["O", 0.0857, 0.526, 0.3475], ["Zr", 0.037, 0.5806, 0.4179], ["Nb", 0.8792, 0.4341, 0.7795], ["O", 0.007, 0.733, 0.3844], ["O", 0.3934, 0.1379, 0.4305], ["Zr", 0.7368, 0.3837, 0.4623], ["O", 0.1468, 0.0293, 0.8403], ["O", 0.811, 0.1016, 0.4436], ["H", 0.465, 0.0336, 0.3128], ["H", 0.9693, 0.8576, 0.2452], ["H", 0.2724, 0.1734, 0.238], ["H", 0.6058, 0.0953, 0.3432], ["H", 0.7587, 0.0186, 0.8498], ["H", 0.1416, 0.5362, 0.8479], ["H", 0.2711, 0.5607, 0.877], ["H", 0.9406, 0.274, 0.8323]]}, "structure_after_r2scan": {"lattice_angstrom": [[11.424, 0.0, 0.0], [-5.712, 9.894, 0.0], [0.0, 0.0, 24.482]], "sites_fractional": [["W", 0.2262, 0.6453, 0.0603], ["Se", 0.8934, 0.3127, 0.9914], ["Se", 0.8936, 0.3125, 0.1279], ["W", 0.3938, 0.9804, 0.0599], ["Se", 0.0608, 0.6463, 0.9915], ["Se", 0.0601, 0.6461, 0.1284], ["W", 0.2263, 0.1464, 0.0596], ["Se", 0.8935, 0.8119, 0.9917], ["Se", 0.8948, 0.8139, 0.128], ["W", 0.3945, 0.4799, 0.0601], ["Se", 0.0599, 0.1462, 0.991], ["Se", 0.0589, 0.1457, 0.1276], ["W", 0.5617, 0.8122, 0.0604], ["Se", 0.2278, 0.4798, 0.9917], ["Se", 0.2266, 0.4784, 0.1283], ["W", 0.5615, 0.3128, 0.0594], ["Se", 0.2271, 0.9803, 0.9915], ["Se", 0.2272, 0.9805, 0.1282], ["W", 0.7274, 0.6453, 0.0605], ["Se", 0.394, 0.3132, 0.9915], ["Se", 0.395, 0.3128, 0.1274], ["W", 0.8935, 0.9797, 0.0594], ["Se", 0.5619, 0.6454, 0.9923], ["Se", 0.5608, 0.6456, 0.1288], ["W", 0.7269, 0.1456, 0.0596], ["Se", 0.3945, 0.8126, 0.9934], ["Se", 0.3939, 0.813, 0.1282], ["W", 0.8939, 0.4797, 0.0598], ["Se", 0.5603, 0.1456, 0.9911], ["Se", 0.561, 0.1465, 0.128], ["W", 0.0612, 0.813, 0.0598], ["Se", 0.7277, 0.48, 0.9914], ["Se", 0.7273, 0.4784, 0.1284], ["W", 0.0601, 0.3125, 0.0596], ["Se", 0.7264, 0.9785, 0.9911], ["Se", 0.728, 0.98, 0.1281], ["Zr", 0.3066, 0.0338, 0.8402], ["Nb", 0.9024, 0.6566, 0.5454], ["O", 0.2414, 0.0046, 0.6749], ["O", 0.412, 0.6838, 0.3723], ["Zr", 0.1246, 0.2382, 0.3], ["O", 0.7603, 0.4715, 0.5507], ["Zr", 0.7275, 0.3941, 0.6314], ["O", 0.2371, 0.1241, 0.5425], ["O", 0.8217, 0.4579, 0.7039], ["O", 0.7292, 0.8699, 0.3836], ["O", 0.6993, 0.2467, 0.7765], ["O", 0.0055, 0.7075, 0.7013], ["O", 0.9798, 0.9548, 0.4142], ["O", 0.5106, 0.3687, 0.312], ["O", 0.6238, 0.6587, 0.5586], ["O", 0.6805, 0.8506, 0.6306], ["O", 0.4813, 0.717, 0.8894], ["O", 0.1467, 0.4768, 0.4446], ["O", 0.7475, 0.6307, 0.3493], ["Nb", 0.3454, 0.9579, 0.4211], ["O", 0.0844, 0.8074, 0.5827], ["O", 0.6379, 0.6629, 0.4514], ["Nb", 0.3334, 0.8921, 0.7383], ["O", 0.835, 0.5934, 0.4639], ["O", 0.4853, 0.2255, 0.604], ["O", 0.3116, 0.721, 0.5608], ["O", 0.2404, 0.7537, 0.6785], ["Nb", 0.0509, 0.5755, 0.6752], ["Nb", 0.9963, 0.1411, 0.6793], ["O", 0.634, 0.1994, 0.5083], ["Nb", 0.4534, 0.8327, 0.8553], ["O", 0.8807, 0.8127, 0.8258], ["O", 0.6882, 0.2035, 0.6477], ["O", 0.9586, 0.0573, 0.5191], ["O", 0.3916, 0.7931, 0.7782], ["O", 0.4084, 0.6283, 0.4742], ["O", 0.0402, 0.6358, 0.5092], ["O", 0.257, 0.9229, 0.357], ["Nb", 0.5008, 0.5362, 0.5075], ["O", 0.6247, 0.9789, 0.8424], ["Nb", 0.2993, 0.517, 0.4043], ["O", 0.6541, 0.8808, 0.5053], ["O", 0.5216, 0.9499, 0.4413], ["Nb", 0.1004, 0.0539, 0.4832], ["O", 0.5048, 0.075, 0.3521], ["Nb", 0.1894, 0.3929, 0.6015], ["O", 0.6119, 0.4787, 0.6396], ["O", 0.8321, 0.4387, 0.3859], ["Nb", 0.8433, 0.0655, 0.3701], ["O", 0.1545, 0.2151, 0.4503], ["O", 0.9593, 0.8936, 0.7297], ["O", 0.223, 0.1368, 0.3444], ["O", 0.9411, 0.5328, 0.6127], ["O", 0.5181, 0.9393, 0.5877], ["O", 0.7893, 0.4112, 0.2837], ["O", 0.459, 0.62, 0.6564], ["Zr", 0.2185, 0.8043, 0.5263], ["O", 0.8426, 0.7358, 0.6129], ["O", 0.812, 0.0656, 0.6977], ["Zr", 0.0835, 0.9342, 0.3428], ["O", 0.1967, 0.5454, 0.6368], ["O", 0.3528, 0.453, 0.5599], ["O", 0.4576, 0.2312, 0.8473], ["Zr", 0.391, 0.2913, 0.3783], ["O", 0.8896, 0.8057, 0.5098], ["O", 0.4021, 0.9897, 0.5153], ["Zr", 0.5571, 0.7884, 0.4294], ["Zr", 0.3509, 0.2012, 0.66], ["O", 0.7062, 0.4691, 0.7967], ["O", 0.7602, 0.0724, 0.5729], ["O", 0.2296, 0.6397, 0.8638], ["Zr", 0.9939, 0.272, 0.4674], ["Nb", 0.6371, 0.6525, 0.65], ["Zr", 0.9241, 0.3654, 0.3209], ["O", 0.9755, 0.0056, 0.626], ["O", 0.5007, 0.926, 0.6852], ["O", 0.4009, 0.4332, 0.4328], ["Nb", 0.5998, 0.0165, 0.5193], ["O", 0.4649, 0.2951, 0.7233], ["Zr", 0.8303, 0.7497, 0.4195], ["Zr", 0.3931, 0.7471, 0.633], ["O", 0.7033, 0.6707, 0.7194], ["O", 0.3627, 0.9276, 0.8834], ["O", 0.2464, 0.7673, 0.4433], ["Zr", 0.8001, 0.8927, 0.5617], ["O", 0.433, 0.069, 0.7693], ["O", 0.9541, 0.5944, 0.807], ["O", 0.9999, 0.2571, 0.3774], ["O", 0.0473, 0.8721, 0.2688], ["O", 0.9019, 0.3825, 0.4708], ["O", 0.7587, 0.1406, 0.3325], ["O", 0.9318, 0.3327, 0.8298], ["O", 0.9632, 0.0457, 0.3183], ["Zr", 0.8613, 0.6894, 0.7676], ["O", 0.2189, 0.2278, 0.2364], ["O", 0.8881, 0.0694, 0.8287], ["Zr", 0.4273, 0.1848, 0.5246], ["O", 0.1972, 0.87, 0.7843], ["Nb", 0.6706, 0.0348, 0.6469], ["O", 0.2759, 0.3922, 0.3466], ["O", 0.0221, 0.32, 0.2684], ["Zr", 0.0366, 0.8734, 0.6562], ["O", 0.5347, 0.3856, 0.5041], ["O", 0.015, 0.2962, 0.6492], ["Nb", 0.5641, 0.2912, 0.7852], ["Nb", 0.9855, 0.0, 0.8035], ["Nb", 0.6935, 0.4528, 0.335], ["O", 0.216, 0.2608, 0.6436], ["O", 0.0382, 0.4709, 0.7344], ["O", 0.5955, 0.3544, 0.4026], ["O", 0.0813, 0.1533, 0.7442], ["O", 0.0772, 0.334, 0.5444], ["O", 0.175, 0.93, 0.4682], ["O", 0.0813, 0.5337, 0.3523], ["Zr", 0.0271, 0.5905, 0.4203], ["Nb", 0.8748, 0.4194, 0.7807], ["O", 0.9998, 0.7438, 0.3871], ["O", 0.3821, 0.1435, 0.4369], ["Zr", 0.7275, 0.3863, 0.4659], ["O", 0.1422, 0.0543, 0.8454], ["O", 0.8156, 0.1068, 0.4446], ["H", 0.4592, 0.0391, 0.3178], ["H", 0.0012, 0.8687, 0.2354], ["H", 0.2931, 0.2142, 0.2275], ["H", 0.6007, 0.099, 0.3474], ["H", 0.7229, 0.0106, 0.8406], ["H", 0.1482, 0.6019, 0.8421], ["H", 0.23, 0.5654, 0.8824], ["H", 0.9127, 0.2381, 0.8317]]}, "definitions": "The barrier for holes is the channel's valence edge less the insulator's, and that for electrons is the insulator's conduction edge less the channel's. By our own rule, the glass's valence edge passes over one filled level for every 20 anions, which in oxides usually puts it 0.2 to 0.7 eV under the highest, and with nitrogen can put it further. Its conduction edge passes over up to as many empty levels that are spread over fewer than ten atoms.", "run_times": ["r²SCAN and HSE06 on the channel in our DFT code, 2 runs (3 to 12 atoms): 24 to 45 s each on 16 vCPUs (AMD EPYC, Intel Xeon).", "melt, quench and vibrations of the glass with PET-MAD, 6 runs (104 atoms): 1,375 to 3,407 s each on 4 vCPUs (AMD EPYC).", "r²SCAN relaxation of the glass in our DFT code, 6 runs (104 atoms): 131 to 710 s each on 16 vCPUs (AMD EPYC, Intel Xeon).", "levels of the glass in our DFT code, once with HSE06 and twice with dielectric-dependent PBE0, 6 runs (104 atoms): 234 to 483 s each on 16 vCPUs (AMD EPYC, Intel Xeon).", "melt and quench of the film with PET-MAD, 16 runs (129 atoms): 1,500 to 3,827 s each on 4 vCPUs (AMD EPYC, Intel Xeon).", "relaxation of the sheet on the film with PET-MAD and D3, 16 runs (165 atoms): 243 to 749 s each on 4 vCPUs (AMD EPYC, Intel Xeon).", "r²SCAN+rVV10 relaxation of the stack in our DFT code, 16 runs (165 atoms): 70 to 288 s each on 16 vCPUs (AMD EPYC, Intel Xeon)."]}